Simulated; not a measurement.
{"formula": "RbTl(BH4)2", "space_group": "R-3m", "property": "refractive index and optical absorption", "method": {"name": "r²SCAN with spin–orbit coupling, by independent particles, with the shift that would give HSE06's gap without the coupling, and without excitons, local fields or phonons", "program": "dft", "known_error": "In our tests it missed 15 measured gaps of compounds of Tl, Pb or Bi by 0.4 eV on average, mostly too low, and eight refractive indices were 4% too high."}, "notes": ["Each transition is smeared by 0.1 eV, which limits how well an onset is placed.", "The remaining notes are on the crystal's structure and ground state.", "The gap in r²SCAN is typically 20 to 30% too narrow, by our tests.", "With spin–orbit coupling a gap in r²SCAN is usually too narrow, so it needn't be nearer the real one than the gap without."], "structure": {"cell": {"a": 4.903, "c": 23.119}, "sites": [["Rb", "3a", 0, 0, 0], ["Tl", "3b", 0, 0, 0.5], ["B", "6c", 0, 0, 0.2492], ["H", "6c", 0, 0, 0.3023], ["H", "18h", 0.136, 0.864, 0.7687]], "relaxed_in": "r²SCAN", "starting_structure": "a calculated one, made by putting other elements into a structure from the Materials Project or the Crystallography Open Database and relaxing it with the learned potential PET-OMat"}, "values": {"refractive_index_at_long_wavelengths": 1.7, "electronic_permittivity": 2.9, "refractive_index_at_589_nm": 1.74, "refractive_index_at_589_nm_by_polarisation": {"across c": 1.74, "along c": 1.73}, "birefringence_at_long_wavelengths": 0.01, "birefringence_at_589_nm": 0.011, "abbe_number": 29, "onset_of_direct_absorption_at_1_per_μm_eV": 5.22, "onset_above_band_gap_eV": 0.04, "onset_of_direct_absorption_at_10_per_μm_eV": 5.51, "direct_absorption_at_589_nm_per_μm": 0, "efficiency_of_an_ideal_solar_cell_0.5_μm_thick_by_direct_absorption_percent": 0.0}, "ground_state": {"method": "r²SCAN", "program": "dft", "energy_above_hull_meV_per_atom": 6, "magnetic_order": "none"}, "notes_on_the_results": {"notes": ["Every transition is moved up by 0.62 eV, which without the coupling would make the least direct gap 5.63 eV, as in HSE06. The coupling narrows r²SCAN's least direct gap by 0.44 eV, to 4.57 eV, which the shift makes 5.19 eV. It narrows r²SCAN's band gap by 0.39 eV, and the same change turns the 5.57 eV in HSE06 into 5.18 eV.", "The polarisations' onsets lie close together: their spread, from where one reaches 1 per μm to where all do, is 0.05 eV.", "Up to 12 eV, the mean ε₂, smoothed by 0.1 eV, has peaks of 3.0 at 5.7 eV, 4.0 at 6.6 eV, 4.9 at 7.4 eV and 3.2 at 8.8 eV.", "Without the coupling, by the same functional and shift, absorption would reach 1 per μm at 5.74 eV, which is 0.17 eV above its band gap of 5.57 eV; the spread between polarisations would be 0.26 eV; the index at 589 nm would be 1.73; the Abbe number would be 31.5; a film's efficiency would be 0.0%."]}, "run_times": {"this_property": ["r²SCAN single point, 2 runs (12 atoms): 5 s (64 k-points) and 8 s (256 k-points) on 4 vCPUs (Intel Xeon).", "HSE06 single point with band energies (12 atoms, 32 k-points, bands at 2 k-points): 10 s on 16 vCPUs (Intel Xeon).", "r²SCAN+SOC single point with band energies (12 atoms, 64 k-points, with a search for the band edges over many further k-points): 4 s on 16 vCPUs (Intel Xeon).", "r²SCAN+SOC single point with independent-particle optics (12 atoms, 108 k-points, 13,500-point k-mesh for the optics, 108 bands): 4.0 min on 16 vCPUs (Intel Xeon).", "r²SCAN single point with independent-particle optics (12 atoms, 108 k-points, 13,500-point k-mesh for the optics, 54 bands): 25 s on 16 vCPUs (Intel Xeon).", "r²SCAN single point with independent-particle optics (12 atoms, 108 k-points, 54 bands, k·p interpolation between the k-points): 21 s on 4 vCPUs (Intel Xeon).", "Together these used 76 vCPU-minutes."]}}